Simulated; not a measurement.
{"formula": "SbAs", "space_group": "R3m", "property": "the gap and the moments in HISS, a hybrid with two range separations", "method": {"name": "a middle-range hybrid, starting from the crystal as relaxed in r²SCAN+rVV10", "program": "dft", "run_in": "HISS", "in_general": "HISS has exact exchange only at middle range (Lucero et al., 2012). Spin–orbit coupling and zero-point motion are left out. Allowing for those, in our tests it usually beat HSE06 in main-group semiconductors above 1.5 eV (tetrahedral ones mostly within 0.3), copper and silver halides, and wide-gap ionic crystals, though there it stays too narrow. Narrower gaps were too wide, and transition-metal oxides' by up to 3 eV. The DFT code gives the levels and the moments, and our own scripts find the band edges among them.", "caveats": ["The authors of HISS fitted its three parameters partly to the band gaps of a small set of solids, and this crystal may have been among them.", "SbAs is usually described with Sb and As sharing the one site of arsenic's structure. This is an ordered model of it, in R3m."]}, "notes": ["The DFT code calculated the crystal as relaxed in r²SCAN+rVV10, with no atom moved, in HISS, which has exact exchange only at middle range, on PBE: at most 36%, where two electrons are 0.8 Å apart, and none where they meet or are far apart."], "structure": {"cell": {"a": 4.056, "c": 10.891}, "sites": [["Sb", "3a", 0, 0, 0.232], ["As", "3a", 0, 0, 0.771]], "relaxed_in": "r²SCAN+rVV10", "starting_structure": "a guess, made by ordering Sb and As on the sites of arsenic's structure, in the cell of an entry of the Crystallography Open Database"}, "values": {"band_gap_by_HISS_in_eV": 0, "excess_of_the_least_direct_gap_over_the_band_gap_by_HISS_in_eV": null}, "notes_on_the_results": {"notes": ["Band gap (HISS): none, as the valence and conduction bands overlap, by at least 0.61 eV.", "Band gap (r²SCAN+rVV10): none, as the valence and conduction bands overlap, by at least 0.56 eV. The density of states at the Fermi level, averaged over about 0.1 eV, is 0.09 per eV per atom."]}, "run_times": {"this_calculation": ["HISS single point with band energies (2 atoms, 7×7×7 k-mesh, bands at 8 k-points): 2.6 min on 16 vCPUs (AMD EPYC)."]}}